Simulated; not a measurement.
{"formula": "BaAgIn3", "space_group": "Cmcm", "property": "relaxed structure and formation energy", "method": {"name": "r²SCAN", "program": "dft", "known_error": "On alloys and other crystals with few anions or none in our tests, it missed measured formation enthalpies by 0.05 eV per atom and volumes by 1.5% on average. Its competing phases and elements may have used any of our builds. Put on one zero, their energies agreed within 0.13 meV per atom in nine of ten, but about one magnetic run in fifty ended in another state."}, "notes": ["A learned potential took the relaxation's first steps, and DFT finished it. No distortion of lower symmetry was looked for, except any that an order of spins or orbitals brings, so the crystal may be unstable against one.", "The hull is built from a list of measured and predicted phases of these elements, in the same method. Most of those were relaxed by a learned potential and then loosely by DFT, which in a few left the potential's cell as it was.", "In our tests the cohesive energies of 22 transition metals missed by 0.4 eV per atom on average, and a compound carries its elements' errors in proportion.", "The states at the Fermi level are averaged over about 0.1 eV.", "A label such as In1 counts that element's sites, in the structure's order.", "The formation energy is relative to bcc Ba, fcc Ag and tetragonal In."], "values": {"formation_energy_eV_per_atom": -0.469, "energy_above_hull_meV_per_atom": 0, "cohesive_energy_eV_per_atom": 2.89, "band_gap_eV": 0.0, "states_at_fermi_level_per_eV_per_atom": 0.42, "unenhanced_sommerfeld_coefficient_mJ_per_K2_per_mol_of_atoms": 1.0, "density_g_per_cm3": 6.94, "volume_Å3_per_atom": 28.24, "magnetic_order": "none", "dimensions_of_bonding": 3, "is_polar": false, "nearest_neighbours_Å": {"Ag–In": 2.77, "Ba–In": 3.63}, "neighbours": {"Ba": "12 In at 3.63 to 3.91 Å and 4 Ag (2 at 3.69 and 2 at 3.72 Å)", "Ag": "5 In (1 at 2.77 and 4 at 2.85 Å) and 4 Ba (2 at 3.69 and 2 at 3.72 Å)", "In1": "1 Ag at 2.77 Å, 4 In at 3.00 Å and 4 Ba (2 at 3.63 and 2 at 3.65 Å)", "In2": "2 Ag at 2.85 Å, 6 In at 3.00 to 3.49 Å and 4 Ba (2 at 3.86 and 2 at 3.91 Å) [distorted cuboctahedron]"}, "lowest_mixture_of_other_formulas": [{"formula": "BaIn4", "space_group": "I4/mmm", "share_of_atoms": 0.5, "formation_energy_eV_per_atom": -0.513, "structure_is_from": "the Materials Project"}, {"formula": "BaIn2", "space_group": "Imma", "share_of_atoms": 0.3, "formation_energy_eV_per_atom": -0.655, "structure_is_from": "the Materials Project"}, {"formula": "Ag", "share_of_atoms": 0.2}], "energy_above_that_mixture_meV_per_atom": -16}, "structure": {"cell": {"a": 6.825, "b": 12.206, "c": 6.778}, "sites": [["Ba", "4c", 0, 0.2494, 0.25], ["Ag", "4c", 0, 0.8704, 0.25], ["In", "4c", 0, 0.6437, 0.25], ["In", "8e", 0.2441, 0, 0]], "relaxed_in": "r²SCAN", "before_relaxation": {"source": "a calculated one from the Open Quantum Materials Database", "space_group": "Cmcm", "cell": {"a": 6.89, "b": 12.336, "c": 6.798}, "sites": [["Ba", "4c", 0, 0.2493, 0.25], ["Ag", "4c", 0, 0.8706, 0.25], ["In", "4c", 0, 0.6452, 0.25], ["In", "8e", 0.2464, 0, 0]]}}, "notes_on_the_results": {"notes": ["Another structure of this formula, one from OQMD in space group I4mm, lies 1 meV per atom below the crystal, which counts as a tie, and has nearly the same volume.", "No moments survive from a start with parallel spins."]}, "run_times": {"relaxation_and_ground_state": ["The learned potential PET-MAD, first guess at the structure, which DFT may not use (10 atoms): 13 s on 4 vCPUs (AMD EPYC).", "r²SCAN single point, 4 runs (10 atoms): from 12 s (5×5×5 k-mesh, light settings) to 24 s (300 k-points) on 4 vCPUs (AMD EPYC), summing to 68 s.", "r²SCAN relaxation, 2 runs (10 atoms, 5 steps): 13 s (128 k-points) and 16 s (300 k-points) on 16 vCPUs (AMD EPYC).", "r²SCAN single point with band energies (10 atoms, 180 k-points, bands at 137 k-points): 16 s on 16 vCPUs (AMD EPYC).", "Together these used 17 vCPU-minutes."]}}